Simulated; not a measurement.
{"formula": "Ba2ScInS5", "space_group": "Cmc2_1", "property": "Seebeck coefficient against doping and temperature", "of": {"carriers": "electrons"}, "method": {"name": "Boltzmann equation at a constant relaxation time, on HSE06's bands with spin–orbit coupling, as our own script fitted them to its levels and r²SCAN's", "program": "The DFT code and BoltzTraP2 26.3.1", "known_error": "In our only tests with gaps over 1 eV in r²SCAN, on three oxides and TiCoSb, whose gaps reach 2.2 eV, it fell short of all 14 measured coefficients, typically by a third."}, "notes": ["BoltzTraP2 interpolated the bands from 133 k-points that symmetry leaves distinct, and misses further points near the edges by about 4 meV.", "Each mass is that of one parabolic band with as many electrons and the same conductivity or Seebeck coefficient.", "The values without an axis are for grains of all orientations side by side.", "While one sign of carrier conducts, the coefficient depends on how the relaxation time changes with energy, and not on its length. The second set of values has scattering in proportion to the density of states, which in doped crystals missed measurements by more, nearly always falling short, and sometimes had the wrong sign.", "Doping only moves the Fermi level in the static crystal's bands, which is crude at 10²¹ per cm³. Phonon drag and polarons are left out, and whether the crystal can be so doped or so heated isn't calculated.", "The remaining notes are on the crystal's structure and ground state.", "The gap in r²SCAN+rVV10 is typically 20 to 30% too narrow, by our tests."], "values": {"net_doping_per_cm3": [1e+18, 1e+19, 1e+20, 1e+21], "seebeck_coefficient_microvolt_per_K": {"300 K": [-446, -254, -107, -22], "600 K": [-555, -359, -179, -42], "900 K": [-612, -414, -224, -63]}, "seebeck_coefficient_with_scattering_by_density_of_states_microvolt_per_K": {"300 K": [-380, -191, -63, -3], "600 K": [-485, -291, -126, -13], "900 K": [-548, -351, -170, -25]}, "seebeck_coefficient_by_axis_microvolt_per_K": {"a": {"300 K": [-449, -258, -110, -28], "600 K": [-557, -361, -180, -53], "900 K": [-615, -417, -227, -75]}, "b": {"300 K": [-412, -217, -62, -3], "600 K": [-512, -316, -152, -13], "900 K": [-580, -383, -202, -26]}, "c": {"300 K": [-451, -259, -110, -13], "600 K": [-560, -363, -182, -26], "900 K": [-612, -414, -222, -44]}}, "conductivity_over_relaxation_time_1e18_per_ohm_m_s": {"300 K": [0.051, 0.5, 4.7, 40], "600 K": [0.048, 0.47, 4.6, 39], "900 K": [0.046, 0.46, 4.5, 37]}, "conductivity_over_relaxation_time_by_axis_1e18_per_ohm_m_s": {"a": {"300 K": [0.087, 0.87, 8.4, 74], "600 K": [0.084, 0.84, 8.3, 73], "900 K": [0.082, 0.82, 8.1, 71]}, "b": {"300 K": [0.015, 0.15, 0.86, 6.0], "600 K": [0.01, 0.1, 0.79, 5.4], "900 K": [0.0083, 0.082, 0.73, 4.8]}, "c": {"300 K": [0.049, 0.49, 4.7, 41], "600 K": [0.048, 0.48, 4.8, 38], "900 K": [0.047, 0.47, 4.6, 35]}}, "fermi_level_above_the_conduction_band_bottom_eV": {"300 K": [-0.07, 0.0, 0.1, 0.41], "600 K": [-0.19, -0.07, 0.08, 0.4], "900 K": [-0.35, -0.17, 0.03, 0.39]}, "conductivity_mass_in_electron_masses": {"300 K": [0.56, 0.56, 0.6, 0.7], "600 K": [0.59, 0.59, 0.61, 0.72], "900 K": [0.62, 0.62, 0.63, 0.77]}, "seebeck_mass_in_electron_masses": {"300 K": [0.69, 0.7, 0.84, 0.72], "600 K": [0.8, 0.81, 0.86, 0.71], "900 K": [0.83, 0.83, 0.85, 0.71]}, "highest_power_factor_over_relaxation_time_1e10_W_per_m_K2_s": {"300 K": 5.5, "600 K": 16, "900 K": 26}, "doping_at_that_power_factor_per_cm3": {"300 K": 1e+20, "600 K": 2e+20, "900 K": 3e+20}, "seebeck_coefficient_at_that_power_factor_microvolt_per_K": {"300 K": -92, "600 K": -130, "900 K": -151}, "with_a_coefficient_of_at_least_100_microvolt_per_K": {"highest_power_factor_over_relaxation_time_1e10_W_per_m_K2_s": {"300 K": 5.4}, "doping_at_that_power_factor_per_cm3": {"300 K": 1e+20}, "seebeck_coefficient_at_that_power_factor_microvolt_per_K": {"300 K": -100}}, "gap_of_these_bands_eV": 2.8}, "structure": {"cell": {"a": 4.031, "b": 17.85, "c": 12.78}, "sites": [["Ba", "4a", 0, 0.1171, 0], ["Ba", "4a", 0, 0.1361, 0.3744], ["Sc", "4a", 0, 0.2141, 0.6648], ["In", "4a", 0, 0.4469, 0.2399], ["S", "4a", 0, 0.0554, 0.6285], ["S", "4a", 0, 0.2893, 0.0367], ["S", "4a", 0, 0.3112, 0.3048], ["S", "4a", 0, 0.3511, 0.6832], ["S", "4a", 0, 0.4955, 0.9094]], "relaxed_in": "r²SCAN+rVV10", "starting_structure": "a calculated one from the Alexandria database"}, "ground_state": {"method": "r²SCAN+rVV10", "program": "dft", "energy_above_hull_meV_per_atom": 14, "magnetic_order": "none"}, "notes_on_the_results": {"notes": ["The bands are r²SCAN's, corrected by a fit to HSE06's own levels at 48 k-points. Near the edges the fit misses a point that is left out of it by about 11 meV, on average.", "The bands have a gap of 2.80 eV, against a gap of 2.18 eV in r²SCAN with spin–orbit coupling.", "Within 0.3 eV of their bottom, the conduction bands have minima at the zone-boundary point k = (0, 1, 0) (one valley) and at Γ (one valley, 0.18 eV higher). Here k is in the reciprocal axes of the conventional cell. Near the conduction band's bottom the fit misses one of HSE06's own levels by 26 meV, so a valley there may be only the fit's, and the electrons' masses and coefficients may be well off. Valleys with a barrier of under 15 meV between them count as one.", "The highest power factor is sought among the dopings of 10¹⁷ to 10²¹ per cm³ that give the coefficient the carriers' own sign, and leave the Fermi level within 0.5 eV of the gap. At 300 K its coefficient is under 100 μV/K in size, so the carriers' own conduction of heat would leave a poor thermoelectric."]}, "run_times": {"this_property": ["r²SCAN single point (18 atoms, 24 k-points): 19 s on 4 vCPUs (AMD EPYC).", "r²SCAN single point (18 atoms, 120 k-points): 15 s on 16 vCPUs (AMD EPYC).", "r²SCAN single point with band energies (18 atoms, 24 k-points, bands at 48 k-points): 19 s on 16 vCPUs (AMD EPYC).", "r²SCAN single point with band energies (18 atoms, 24 k-points, bands at 16 k-points): 12 s on 4 vCPUs (AMD EPYC).", "r²SCAN+SOC single point with band energies, 6 runs (18 atoms, 24 k-points): from 24 s (bands at 6 k-points) to 76 s (bands at 62 k-points) on 16 vCPUs, summing to 4.2 min.", "Gaussian-process model of a hybrid's correction to the bands, 4 runs: 2 to 3 s each on 4 vCPUs, summing to 9 s.", "HSE06+SOC single point with band energies, 3 runs (18 atoms, 10 k-points, light settings): from 2.5 min (bands at 18 k-points) to 3.2 min (bands at 12 k-points) on 32 vCPUs, summing to 8.3 min.", "BoltzTraP2, band interpolation and Boltzmann transport (18 atoms, 36 bands, 133 irreducible k-points): 7 s on 4 vCPUs (Intel Xeon).", "BoltzTraP2, band interpolation and search for valleys (18 atoms, 36 bands, 133 irreducible k-points): 3 s on 4 vCPUs (Intel Xeon).", "Together these used 5.8 vCPU-hours."]}}